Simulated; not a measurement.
{"film": "amorphous Ga₂O₃", "defect": "two H in an oxygen vacancy", "method": "Plane-wave PAW DFT in VASP 6.6.1, with the potentials In_d, Ga_d_GW, Zn, O and H, at 450 eV, in a periodic amorphous cell of about 72 metal atoms, made self-consistent at the one k-point (¼, ¼, ¼). Each run begins with a rough one in PBEsol, which in a charged cell gives a BRMIX warning, as it starts from neutral atoms. Every run is a single point at a structure that r²SCAN relaxed in our DFT code, in a cell that a learned potential had quenched. A defect's structure is a minimum from a search about one site. It needn't be the lowest there, nor its charge the stable one. The cell has one defect for about 100 O, and a uniform background cancels any charge. Its O are matched to the perfect film's by the least movement, which also names any vacant site, and a distance from the defect is from the nearest of that site and its H. r²SCAN and LAK are meta-GGAs, and HSE06 is a screened hybrid. A shift is a core electron's binding energy, as XPS sees it, less its element's mean in the perfect cell. An initial-state shift has no hole, and is that of the depth of r²SCAN's 1s level, for the metals too. A shift with the hole comes from the cost in total energy of taking an electron from one atom's O 1s, In 3d, Ga 2p or Zn 2p shell and out of the cell, while the valence electrons relax, without spin, and the atoms and the other core electrons are held. That cost less the 1s level's depth is set against its mean over eight O, or two atoms of that metal, drawn at random from the perfect cell, and the difference is added to the initial-state shift. A defect's cell is aligned with the perfect one on the levels of the half of the atoms that lie furthest from the defect. The atoms described are any hydroxyl's O, the nearest metal to any H on metal and, where electrons are trapped, the nearby metal or pair of metals whose spheres gain most s electrons in r²SCAN. Beside an H, those must also match the metals that hold the electrons in our DFT code. If that leaves no O or no metal, the most changed one is added, which is that within 4 Å whose 1s level the defect moves most, up or down. In, Ga and Zn count as bonded to O within 2.65, 2.35 and 2.5 Å, and to H within 2.45, 2.2 and 2.25, and H to O within 1.3.", "film's_making": "The film is modelled by 8 cubic, periodic and stoichiometric cells of 180 atoms, with no surface and no hydrogen of their own. A learned potential cooled each from a melt, at 10 K/ps from 1,900 to 700 K, at no pressure. r²SCAN relaxed the cells to zero pressure, though a cube keeps a shear stress of about 1 GPa, and aged them: it put a vacancy (neutral, and +2) or a proton at each O, or a hydride beside each metal atom, relaxed, undid that and relaxed again, and kept any form that was over 0.04 eV lower with no O–O or metal–metal bond. A wider search can still find lower ones. A sputtered or ALD film isn't made so, and its structure may differ.", "known_errors": "An initial-state shift can have the wrong sign beside a defect: in our first 450 or so defects, r²SCAN's hole added 0.4 to 1.0 eV at a hydroxyl, and took 0.3 to 1.0 eV from a metal with trapped electrons, 0.2 ± 0.1 from a hydride's metal and 0.1 ± 0.2 from an O beside a vacancy. Beside a charged defect that was alone, with no free carriers, the shifts would be roughly 0.2 eV higher for each positive charge and lower for each negative one, which can be 100% of them, and that isn't added. The few drawn atoms leave the zero of the shifts with a hole unsure by about 0.04 eV, or 8% of a shift of 0.5 eV. In five defects' cells, a cutoff of 600 eV or four k-points moved r²SCAN's shifts by at most 0.01 eV, or 2% of their mean size. Between gases, such shifts were within about 5% of those of PySCF with all electrons, though each metal had only two or three gases. No larger cell was tried, and no second code has repeated a film.", "lab_check": "Against hydroxyls' measured O 1s shifts in eight crystalline hydroxides and oxyhydroxides, r²SCAN's were 14% (0.16 eV) off on average, mostly too small, which passes our bar of 25%. LAK's and HSE06's were 12% off. In amorphous InGaZnO₄, ZnGa₂O₄ and ZnAl₂O₄, seven separations of O 1s from a metal's line, less the same in that metal's own oxide, were 92% (0.23 eV) off in r²SCAN, which misses that bar, though the sources themselves scatter by 0.1 to 0.3 eV. The shifts of metal–metal bonds in GaSe and InSe had the right sign and were 33% too small, but are too few for a test. No shift at a vacancy or a hydride was checked.", "series": "XPS shifts: pairs of H in oxygen vacancies in amorphous Ga₂O₃", "cell": {"name": "cell 6, site 126", "atoms_with_no_defect": "Ga72 O108", "side_Å": 12.91, "film's_density_g/cm³": 5.26}, "charge": "+2", "hydrogen_is": "one H on metal and a hydroxyl", "metals_about_the_vacant_site_in_the_perfect_film": "Ga3", "atoms_within_4_Å_of_the_defect_or_described_below,_by_their_numbers_in_this_cell,_xyz_in_Å": "the vacant site: -0.38 -0.05 -0.26; H 179: 0.00 0.00 0.00; H 180: -0.74 2.49 -2.51; O 163: 0.20 2.53 -2.25; Ga 49: -0.37 -0.44 1.50; Ga 45: 0.74 1.30 -0.89; O 118: 0.28 -0.07 -2.26; O 79: -2.75 2.64 -3.40; Ga 52: -0.83 -1.53 -1.93; Ga 43: 0.99 4.19 -2.67; O 168: -2.53 -1.20 -1.29; O 122: 0.12 2.63 0.36; O 78: -2.23 -0.34 1.65; O 136: 0.33 0.90 2.55; O 133: 0.20 -2.15 1.71; O 142: -0.12 5.18 -1.55; O 72: -1.39 0.47 -4.51; Ga 22: 0.46 0.32 -4.08; O 123: 2.60 1.09 -0.84; O 124: 0.22 -2.82 -1.12; O 143: 0.50 4.49 -4.38; Ga 60: -3.34 -0.23 0.16; O 162: 1.33 1.89 -4.67; Ga 64: -0.69 4.29 -0.03; O 148: -3.13 1.44 -0.60; O 144: -2.47 4.06 -0.32; Ga 47: -2.52 1.94 -5.16; Ga 20: -3.90 1.71 -2.23; Ga 28: -0.35 2.68 2.19; Ga 8: -3.21 4.43 -4.18; Ga 30: -0.35 -3.64 0.62; O 176: -1.21 2.66 -6.28; O 138: 3.05 -1.87 -1.37; O 131: 3.65 -0.61 1.06; Ga 57: 0.62 2.76 -6.15; O 90: 2.69 4.33 -2.00; O 103: -2.25 -3.42 0.54; O 76: -2.22 2.50 2.19; Ga 41: 3.47 -0.17 -1.96", "atoms": [{"line": "O 1s of atom 163", "is": "a hydroxyl's O", "neighbours_(and_how_many_O_each_metal_has)": "Ga at 1.88 Å (4 O), Ga at 1.92 Å (4 O); H at 0.976 Å", "from_the_defect_Å": 0.98, "in_the_perfect_film": "Ga at 1.79 Å (4 O), Ga at 1.82 Å (5 O)", "moved_from_there_Å": 0.33, "initial-state_shift_in_r²SCAN_eV": 1.35, "of_which_the_change_from_the_perfect_film_eV": 2.1, "shift_with_the_hole_eV": {"r²SCAN": 2.06, "LAK": 2.17, "HSE06": 2.11}}, {"line": "Ga 2p of atom 49", "is": "the nearest metal to an H on metal", "neighbours": "O at 1.81, 1.84 and 1.87 Å; H at 1.60 Å; nearest metal Ga at 3.04 Å", "from_the_defect_Å": 1.6, "in_the_perfect_film": "O at 1.79, 1.82, 1.85 and 1.89 Å; nearest metal Ga at 3.03 Å", "moved_from_there_Å": 0.11, "initial-state_shift_in_r²SCAN_eV": 0.61, "of_which_the_change_from_the_perfect_film_eV": 0.72, "shift_with_the_hole_eV": {"r²SCAN": 0.46, "LAK": 0.43, "HSE06": 0.49}}], "other_atoms_within_4_Å": {"columns": "the atom (and its neighbours), its distance from the defect in Å, its initial-state shift in r²SCAN, and the change in that from the perfect film, in eV", "rows": ["Ga 45 (4 O and 1 H, was 5 O) 1.74 1.03 1.31", "O 118 (Ga3) 2.10 0.69 1.24", "O 79 (Ga3) 2.21 0.73 0.27", "Ga 52 (4 O, was 5 O) 2.28 0.55 0.69", "Ga 43 (4 O) 2.43 0.49 0.59", "O 168 (Ga3) 2.65 0.65 0.32", "O 122 (Ga3) 2.66 0.52 0.47", "O 78 (Ga3) 2.68 0.61 0.23", "O 136 (Ga3) 2.72 0.45 0.09", "O 133 (Ga3) 2.75 0.28 0.21", "O 142 (Ga3) 2.92 0.80 0.21", "O 72 (Ga3) 2.92 0.45 0.03", "Ga 22 (4 O) 2.94 0.41 0.49", "O 123 (Ga3) 2.94 0.66 0.44", "O 124 (Ga3) 2.96 0.75 0.43", "O 143 (Ga2, was Ga3) 3.00 -0.01 0.07", "Ga 60 (4 O) 3.01 0.41 0.16", "O 162 (Ga3) 3.05 0.88 0.27", "Ga 64 (4 O) 3.06 -0.02 0.25", "O 148 (Ga3) 3.15 0.34 0.16", "O 144 (Ga3) 3.20 -0.10 0.13", "Ga 47 (5 O) 3.24 0.36 -0.01", "Ga 20 (4 O) 3.27 0.56 0.13", "Ga 28 (4 O) 3.48 0.35 0.14", "Ga 8 (4 O) 3.56 -0.06 0.08", "Ga 30 (5 O) 3.70 -0.05 0.06", "O 176 (Ga3) 3.81 0.46 -0.07", "O 138 (Ga3) 3.83 0.32 0.18", "O 131 (Ga3) 3.85 -0.20 0.09", "Ga 57 (4 O) 3.90 0.55 0.09", "O 90 (Ga3) 3.92 0.78 0.32", "O 103 (Ga3) 3.94 0.43 0.05", "O 76 (Ga3) 3.99 -0.07 0.09", "Ga 41 (4 O) 3.99 0.05 0.24"]}, "initial-state_shifts_in_r²SCAN_of_the_cell's_106_O_other_than_a_hydroxyl's": {"mean_change_from_the_perfect_film_of_the_21_within_4_Å_eV": 0.25, "greatest_eV": {"here": 1.21, "at_the_same_sites_in_the_perfect_film": 1.18}, "number_over_+0.8_eV": {"here": 4, "at_the_same_sites_in_the_perfect_film": 2}}, "rough_addition_to_the_shifts_beside_the_defect_if_it_were_alone,_with_no_background_or_free_carriers,_as_a_point_charge_in_the_film's_calculated_static_permittivity_eV": 0.47, "mean_seconds_for_one_hole_on_16_vCPUs,_with_the_last_two_starting_from_r²SCAN's_orbitals": {"the start in PBEsol": 266, "r²SCAN": 345, "LAK": 333, "HSE06": 2426}, "run_times": ["r²SCAN ground state, with core levels and field gradients, in VASP, 2 runs (180 to 181 atoms): 643 to 647 s each on 16 vCPUs (AMD EPYC, Intel Xeon).", "single points with a core hole in r²SCAN, then LAK, then HSE06, in VASP, 2 runs (181 atoms): 3,353 to 3,388 s each on 16 vCPUs (AMD EPYC, Intel Xeon).", "LAK ground state, with core levels and field gradients, in VASP (181 atoms): 737 s on 16 vCPUs (Intel Xeon).", "HSE06 ground state, with core levels and field gradients, in VASP (181 atoms): 3,137 s on 16 vCPUs (Intel Xeon)."]}